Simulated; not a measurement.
{"title": "F₂ breaking the Si–Si dimer bond of (*Si)₂(*SiH)SiH, on Si(100)-(2×1), with one H on each dimer atom (doped with P)", "sort": "cleavage of a dimer bond", "process": "chemical etching, by neutral molecules or atoms in a vacuum, with no ions, light or solvent", "equation": "(*Si)₂(*SiH)SiH + F₂(g) → (*Si)₂SiHF + *SiHF", "notation": "A star marks an atom that is bound to the rest of the solid, a dot a dangling bond, and (g) one molecule or atom in the gas.", "surface": "Si(100)-(2×1), with one H on each dimer atom. P took the place of one Si atom below the surface, two bonds from the reacting atom. The cell is neutral.", "molecules": ["F₂, fluorine"], "series": [{"series": "A molecule breaks one of a surface atom's bonds (the proton's relay: none; the surface: Si(100)-(2×1), with one H on each dimer atom; the site: 1; the bond: to *SiH (a dimer bond); the atom's end groups: H; the atom's bonds to the solid: 3; the dopant: P)", "what_changes": "the etchant", "here": "F₂"}, {"series": "A molecule breaks one of a surface atom's bonds (the etchant: F₂; the proton's relay: none; the surface: Si(100)-(2×1), with one H on each dimer atom; the site: 1; the atom's end groups: H; the atom's bonds to the solid: 3; the dopant: P; the kind of bond: one to the solid)", "what_changes": "the bond", "here": "to *SiH (a dimer bond)"}, {"series": "A molecule breaks one of a surface atom's bonds (the etchant: F₂; the proton's relay: none; the surface: Si(100)-(2×1), with one H on each dimer atom; the site: 1; the bond: to *SiH (a dimer bond); the atom's end groups: H; the atom's bonds to the solid: 3)", "what_changes": "the dopant", "here": "P"}], "method": {"slab": "The slab was cut from the bulk crystal, with 7 atomic layers and an H-capped back. The lowest 2 layers and their H are held. For this record DFT relaxed all but the 32 held atoms of the slab's 80 (Si₅₅PH₂₄), in a periodic cell of 10.87 by 10.87 Å at 90° (1.18 nm²) that is 25 Å high.", "dft": "Plane-wave PAW DFT, with a cutoff of 570 eV (around which the plane waves fade out), a 2×2 mesh of k-points shifted from Γ by 0.5 and 0.5 of a step, Gaussian smearing of 0.01 eV and a dipole correction. Each gas is one molecule in a box, at the same cutoff. Structures were converged on r²SCAN+rVV10's own forces, to 0.03 eV/Å unless a doubt says otherwise, by our optimiser, in which a learned potential only chooses the next point. Each energy is then a single point with a search for lower electronic states, magnetic ones included. The values in HSE06-D3(BJ), rev-vdW-DF2 and RPBE are such single points on r²SCAN+rVV10's structures, and not those methods' own minima or saddles. RPBE has no dispersion term, so can put a state that dispersion binds, as it does a large adsorbed molecule, far too high.", "search": "Paths were searched with the potential PET-MAD (PET-MAD-S 1.6, learned from r²SCAN without spin), with D3(BJ) added. From 1 choice of reacting atoms it relaxed 80 poses with the bonds half made, tried to climb from 16 of them to saddles, and drove the bonds from 26 other starts, and found 3 paths, repeats included. One of the lowest paths was then tried in DFT. A path, or another reaction altogether, may exist. Beside those counts, a second search from 40 new starts, with another learned potential, offered DFT no further path. Paths that begin after some other reaction were refused. That was so for 8 of the first search's tries, so another reaction may come first. Products with no other broken bond were also sought from every side of the bond. In a further try DFT led the etchant to the bond along 1 open line, which PET-MAD had helped to choose. On a line, one of the etchant's atoms was held near points 0.2 Å apart while the rest relaxed roughly, and was then let go. Saddles were sought freely from the humps of any line that ended as asked. Of 1 start, none gave the step's new bonds with no other change, and 1 took the etchant to another atom or bond.", "zero_point_terms": "They are harmonic, from the vibrations of 12 atoms at and around the reacting bonds, with all the others held.", "warnings": "The optimiser's points go through the program's interface for dynamics, which can warn of a trajectory's energy whenever the search jumps to an unrelated structure. A real change of electronic state at a given structure shows against its single point, and is then listed as a doubt."}, "known_errors": ["Where 17 saddles from the same search were set against experiments, mostly for small molecules on silicon and metals, r²SCAN+rVV10's energy from the gas was off by 0.38 eV on average (70% of their mean size), and too low in 16. Against seven measured activation energies of eliminations from silanes, halodisilanes and germanes in the gas, r²SCAN+rVV10 with zero-point terms was off by 0.18 eV on average (8%), and missed our mark on the changes between like reactions (0.28 eV off, or about 100% of their mean size). On those molecules ωB97M-V (7%) and CCSD(T) (5%) met our marks. The highest step of one atom's removal didn't predict the measured activation energies of eight whole etches of Si and SiO₂, and missed our mark. Three of those, all by halogens or their atoms, had a stage for which no path to a stable product was found, and the other five were off by 0.8 eV on average (about 80%).", "In a random 44 steps with a whole barrier, a harder search from another seed moved that by a mean 0.04 eV (3%), and lowered no highest saddle by over 0.05 eV, but in two it found only a barrier 0.3 or 0.5 eV (5 or 48%) higher. Of eight with a partial or stray path, it lowered one by 1.05 eV (75% of those barriers' mean). Of 11 with no barrier, it gave a saddle in one. ", "Energies are electronic ones, extrapolated to no smearing, with no zero-point, thermal or entropy terms and no spin–orbit coupling. They hold for this slab and coverage, and the slab's size wasn't varied for this case.", "One dopant atom in so small a slab is very heavy doping (about 2% of its Si atoms), with no depletion layer. Where its carrier leaves the band for the reacting site, the k-mesh is coarse: in the DFT code a finer one lowered two such barriers on B-doped Si by 0.09 eV (6%)."], "doubts": ["In this step both of the molecule's halves form new bonds. A step in which one atom is taken and the rest escapes as a radical wasn't searched, and may be easier.", "This is the flat monohydride, whereas a wafer that was last cleaned in HF is rougher and richer in H."], "reacting_bonds": {"mechanism_searched": "The reacting Si atom gains F, and the Si atom from which it parts gains F.", "where_the_product's_search_began": "directly", "bonds_to_form": ["Si49–F81", "Si52–F82"], "bonds_to_break": ["F81–F82", "Si49–Si52"]}, "outcome": "No path for this step was found, so the barrier is unknown. The search ended thus: “A fragment took another site first.” The product is the lowest that a separate search with the potential found, relaxed by DFT.", "values": [{"quantity": "barrier", "definition": "No path was found.", "eV": null}, {"quantity": "reaction energy", "definition": "The energy of the surface after the step less that of the reactants apart. It's negative where the step releases energy.", "eV": {"r²SCAN+rVV10": -7.69, "HSE06-D3(BJ)": -7.5, "rev-vdW-DF2": -7.33, "RPBE": -6.75}, "agreement": "The slab's 3 methods with dispersion agree on the sign, and span 0.36 eV, or 5% of r²SCAN+rVV10's value. RPBE, without dispersion, has the same sign as r²SCAN+rVV10.", "zero_point_term_to_add_eV": {"r²SCAN+rVV10": 0.09}}], "states": {"about": "All of these are r²SCAN+rVV10's, unless a key names another method. An atom's number is its place in the cell, and a bonded neighbour is any atom within about 1.3 times the sum of the covalent radii, which at a saddle can be a mere contact. Energies count from the surface before the step, with any arriving gas far away. Stiff vibrations are the harmonic ones above 1300 cm⁻¹, of the atoms around the reacting bonds alone. Bader's charges are left out where their basins were doubtful, and on a slab with covalent bonds between like atoms, where their signs can mislead. Löwdin's are on another scale, and are too positive by the electrons that their orbitals miss, as their mean shows. A slab's gap and edges are those of the whole thin slab at its k-points, surface states and underside included, so they aren't the material's own. Those points omit Γ, so they can overstate even the slab's gap, and serve only to compare states. Where a molecule has no bound empty level, its LUMO is a state of its box. The dipole is the whole cell's, and is positive where its positive end is on top.", "in_order": [{"state": "the surface before the step", "is": "a minimum", "lengths_Å": {"Si49–Si52": 2.38}, "stiff_vibrations_per_cm": [2154, 2160], "bonded_neighbours_Å": {"Si49": "H73 1.49, Si48 2.34, Si41 2.35, Si52 2.38", "Si52": "H76 1.49, Si43 2.34, Si44 2.35, Si49 2.38"}, "loewdin_charges_e": {"Si49": 0.14, "Si52": 0.14, "mean of all atoms": 0.04}, "gap_eV": {"r²SCAN+rVV10": 0.0, "HSE06-D3(BJ)": 0.0}, "dipole_e_Å": 0.02}, {"state": "the arriving gas", "is": "a molecule of F₂", "lengths_Å": {"F81–F82": 1.4}, "bonded_neighbours_Å": {"F81": "F82 1.40", "F82": "F81 1.40"}, "loewdin_charges_e": {"F81": 0.02, "F82": 0.02, "mean of all atoms": 0.02}, "homo_lumo_gap_eV": {"r²SCAN+rVV10": 4.73, "HSE06-D3(BJ)": 7.19}}, {"state": "the surface after the step", "is": "a minimum", "energy_eV": -7.69, "lengths_Å": {"Si49–F81": 1.6, "Si52–F82": 1.6, "F81–F82": 2.64, "Si49–Si52": 4.24}, "stiff_vibrations_per_cm": [2153, 2154], "bonded_neighbours_Å": {"Si49": "H73 1.49, F81 1.60, Si48 2.33, Si41 2.34", "Si52": "H76 1.49, F82 1.60, Si43 2.33, Si44 2.34", "F81": "Si49 1.60", "F82": "Si52 1.60"}, "loewdin_charges_e": {"Si49": 0.8, "Si52": 0.8, "F81": -0.47, "F82": -0.47, "mean of all atoms": 0.04}, "gap_eV": {"r²SCAN+rVV10": 0.0, "HSE06-D3(BJ)": 0.0}, "dipole_e_Å": -0.19}]}, "structures": {"about": "Positions in Å of the reacting groups and the atoms that hold them, with the vacuum along +z. The minima and saddles are r²SCAN+rVV10's. The slab is periodic in its plane, so two bonded atoms may be printed a cell apart.", "the surface before the step": "Si41 4.18 6.69 13.61; Si43 3.99 1.42 13.70; Si44 6.69 4.18 13.61; Si48 1.42 3.99 13.70; Si49 3.24 4.92 14.84; Si52 4.92 3.24 14.84; H73 2.92 5.41 16.22; H76 5.41 2.92 16.22", "the surface after the step": "Si41 4.17 6.74 13.63; Si43 4.01 1.38 13.70; Si44 6.74 4.17 13.62; Si48 1.38 4.01 13.71; Si49 2.58 5.60 14.93; Si52 5.58 2.60 14.92; H73 1.64 6.70 15.27; H76 6.68 1.66 15.31; F81 3.16 5.07 16.32; F82 5.02 3.20 16.30"}, "run_times": ["r²SCAN+rVV10 relaxation, with the learned potential PET-MAD choosing the steps, 7 runs (80 to 82 atoms): 136 to 729 s each on 16 vCPUs (AMD EPYC, Intel Xeon, Intel Xeon 6975P-C).", "r²SCAN+rVV10 single point, with a search for lower electronic states, 11 runs (80 to 82 atoms): 76 to 464 s each on 16 vCPUs (AMD EPYC, AMD EPYC 9R45, Intel Xeon).", "search for the step's paths with the learned potential PET-MAD and D3(BJ), 2 runs (82 atoms): 452 to 2,907 s each on 16 vCPUs (AMD EPYC).", "starts for a second search with the learned potential PET-MAD and D3(BJ), 2 runs (82 atoms): 151 to 243 s each on 8 vCPUs (AMD EPYC, Intel Xeon).", "searches for saddles and their ends with a learned potential, and not DFT, 2 runs (82 atoms): 46 to 112 s each on one shared H100.", "r²SCAN+rVV10 relaxation of a molecule in the DFT code, with the learned potential PET-MAD choosing the steps (2 atoms): 16 s on 8 vCPUs (AMD EPYC).", "r²SCAN+rVV10 single point of a molecule in the DFT code, with a search for lower electronic states (2 atoms): 18 s on 8 vCPUs (AMD EPYC).", "r²SCAN+rVV10 search for saddles and their ends in the DFT code, with the learned potential PET-MAD choosing the steps, 3 runs (82 atoms): 1,190 to 6,277 s each on 16 vCPUs (AMD EPYC, Intel Xeon).", "search for the lowest product with the learned potential PET-MAD and D3(BJ) (82 atoms): 144 s on 16 vCPUs (Intel Xeon).", "rev-vdW-DF2 single point of a molecule in the DFT code, with a search for lower electronic states (2 atoms): 8 s on 8 vCPUs (AMD EPYC).", "RPBE single point of a molecule in the DFT code, with a search for lower electronic states (2 atoms): 5 s on 8 vCPUs (AMD EPYC).", "HSE06-D3(BJ) single point of a molecule in the DFT code, with a search for lower electronic states (2 atoms): 14 s on 8 vCPUs (AMD EPYC).", "rev-vdW-DF2 single point, with a search for lower electronic states, 3 runs (80 to 82 atoms): 82 to 454 s each on 16 vCPUs (Intel Xeon).", "RPBE single point, with a search for lower electronic states, 3 runs (80 to 82 atoms): 74 to 392 s each on 16 vCPUs (Intel Xeon).", "HSE06-D3(BJ) single point, with a search for lower electronic states, 2 runs (80 to 82 atoms): 208 to 342 s each on 16 vCPUs (AMD EPYC, Intel Xeon).", "r²SCAN+rVV10 force constants by finite differences in the DFT code, 3 runs (80 to 82 atoms): 1,676 to 2,353 s each on 16 vCPUs (AMD EPYC 9755, Intel Xeon Platinum 8375C).", "r²SCAN+rVV10 force constants by finite differences in the DFT code (2 atoms): 20 s on 8 vCPUs (AMD EPYC).", "HSE06-D3(BJ) single point, with a search for lower electronic states (82 atoms): 30 s on one H100.", "search for open lines to the bond with the learned potential PET-MAD and D3(BJ) (82 atoms): 431 s on 16 vCPUs (AMD EPYC).", "r²SCAN+rVV10 search for a direct attack in the DFT code, with the learned potential PET-MAD choosing the steps (82 atoms): 1,075 s on 16 vCPUs (AMD EPYC).", "search for an intact product with the learned potential PET-MAD and D3(BJ) (82 atoms): 251 s on 16 vCPUs (AMD EPYC)."]}